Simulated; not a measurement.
{"series": "Grain boundaries in Ag (fcc): the misorientation of the (310) twin, on other planes through [001]", "what_changes": "the plane's inclination to (310)", "about": "These values are gathered from the members' own records, and the series may have further members that aren't given here. A pair of members is compared in the methods that have both. The methods disagree on it if two put it in opposite orders, each by more than any stated margin, and it's otherwise too close to tell if one is within that margin. Signs are counted likewise. A percentage is null where the mean size is within the margin. Agreement between methods doesn't show that they're right.", "quantities": [{"quantity": "the boundary's energy, in J/m²", "methods_and_checks": ["DFT at 0 K in the DFT code, on the lowest form that a search with potentials found, but for any that was set aside. r²SCAN relaxed it, and PBEsol and RPBE are single points, scaled to their own bulk volumes. The parted faces keep the boundary's repeat, with no larger reconstruction, and may keep part of the boundary. This sort missed its lab check, of clean boundaries in metals. The median of three of our higher-energy boundaries stood for a polycrystal. The energies were measured hot, and ours are at 0 K. Works of separation are unchecked."], "members": [{"member": "0.0°, Σ5 (310)[001] symmetric tilt boundary", "r²SCAN": 0.552, "PBEsol": 0.659, "RPBE": 0.435}, {"member": "18.4°, Σ5 (430)/(100)[001] asymmetric tilt boundary", "r²SCAN": 0.549, "PBEsol": 0.668, "RPBE": 0.434}, {"member": "45.0°, Σ5 (210)[001] symmetric tilt boundary", "r²SCAN": 0.581, "PBEsol": 0.707, "RPBE": 0.462}], "agreement": {"margin": 0.02, "all methods": {"on_each_member's_sign": {"agree": 3, "disagree": 0}, "on_each_pair's_order": {"agree": 2, "disagree": 0, "too_close_to_tell": 1}}, "PBEsol against r²SCAN": {"on_each_member's_sign": {"agree": 3, "disagree": 0}, "on_each_pair's_order": {"agree": 2, "disagree": 0, "too_close_to_tell": 1}, "mean_difference": 0.117, "mean_absolute_difference_as_percent_of_the_mean_size": 20.9, "mean_absolute_difference_in_changes_between_members_as_percent_of_their_mean_size": 59.4}, "RPBE against r²SCAN": {"on_each_member's_sign": {"agree": 3, "disagree": 0}, "on_each_pair's_order": {"agree": 2, "disagree": 0, "too_close_to_tell": 1}, "mean_difference": -0.117, "mean_absolute_difference_as_percent_of_the_mean_size": 20.9, "mean_absolute_difference_in_changes_between_members_as_percent_of_their_mean_size": 12.5}}}, {"quantity": "the work of separation, in J/m²", "methods_and_checks": ["DFT at 0 K in the DFT code, on the lowest form that a search with potentials found, but for any that was set aside. r²SCAN relaxed it, and PBEsol and RPBE are single points, scaled to their own bulk volumes. The parted faces keep the boundary's repeat, with no larger reconstruction, and may keep part of the boundary. This sort missed its lab check, of clean boundaries in metals. The median of three of our higher-energy boundaries stood for a polycrystal. The energies were measured hot, and ours are at 0 K. Works of separation are unchecked."], "members": [{"member": "0.0°, Σ5 (310)[001] symmetric tilt boundary", "r²SCAN": 1.64, "PBEsol": 1.78, "RPBE": 0.94}, {"member": "18.4°, Σ5 (430)/(100)[001] asymmetric tilt boundary", "r²SCAN": 1.66, "PBEsol": 1.79, "RPBE": 0.96}, {"member": "45.0°, Σ5 (210)[001] symmetric tilt boundary", "r²SCAN": 1.65, "PBEsol": 1.77, "RPBE": 0.93}], "agreement": {"margin": 0.04, "all methods": {"on_each_member's_sign": {"agree": 3, "disagree": 0}, "on_each_pair's_order": {"agree": 0, "disagree": 0, "too_close_to_tell": 3}}, "PBEsol against r²SCAN": {"on_each_member's_sign": {"agree": 3, "disagree": 0}, "on_each_pair's_order": {"agree": 0, "disagree": 0, "too_close_to_tell": 3}, "mean_difference": 0.13, "mean_absolute_difference_as_percent_of_the_mean_size": 7.9, "mean_absolute_difference_in_changes_between_members_as_percent_of_their_mean_size": null}, "RPBE against r²SCAN": {"on_each_member's_sign": {"agree": 3, "disagree": 0}, "on_each_pair's_order": {"agree": 0, "disagree": 0, "too_close_to_tell": 3}, "mean_difference": -0.707, "mean_absolute_difference_as_percent_of_the_mean_size": 42.8, "mean_absolute_difference_in_changes_between_members_as_percent_of_their_mean_size": null}}}, {"quantity": "the excess volume, in Å³/Å²", "methods_and_checks": ["DFT at 0 K in the DFT code, on the lowest form that a search with potentials found, but for any that was set aside. r²SCAN relaxed it, and PBEsol and RPBE are single points, scaled to their own bulk volumes. The parted faces keep the boundary's repeat, with no larger reconstruction, and may keep part of the boundary. This sort missed its lab check, of clean boundaries in metals. The median of three of our higher-energy boundaries stood for a polycrystal. The energies were measured hot, and ours are at 0 K. Works of separation are unchecked."], "members": [{"member": "0.0°, Σ5 (310)[001] symmetric tilt boundary", "r²SCAN": 0.39}, {"member": "18.4°, Σ5 (430)/(100)[001] asymmetric tilt boundary", "r²SCAN": 0.38}, {"member": "45.0°, Σ5 (210)[001] symmetric tilt boundary", "r²SCAN": 0.32}]}]}